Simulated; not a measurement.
{"formula": "BaAgGa2", "space_group": "R-3m", "property": "Bader charges", "method": {"name": "r²SCAN, with Bader's analysis of the density", "program": "our DFT code", "known_error": "In our tests on over 100 crystals, our DFT code's and VASP's mean charges of an element differed by 0.01 e in the median, and by about 0.3 e at most, in perchlorates, where our DFT code's match a calculation with all the electrons."}, "notes": ["A Bader charge is not an oxidation state: in a salt it's usually smaller, and in an alloy it also counts how the atoms share the space.", "Our own script averages the atoms' charges, and gives any maximum of the density on a bond between two like atoms of a non-metal or metalloid to those atoms.", "Electrons between the atoms, as in an electride, count as an atom's unless the density has a maximum there."], "structure": {"cell": {"a": 4.471, "c": 18.124}, "sites": [["Ba", "3a", 0, 0, 0], ["Ag", "3b", 0, 0, 0.5], ["Ga", "6c", 0, 0, 0.2048]], "relaxed_in": "r²SCAN", "starting_structure": "a calculated one from the Alexandria database"}, "values": {"mean_charges_e": {"Ba": 1.22, "Ag": -0.57, "Ga": -0.32}, "mean_basin_volumes_Å3": {"Ba": 30.4, "Ag": 24.9, "Ga": 24.6}}, "ground_state": {"method": "r²SCAN", "program": "our DFT code", "energy_above_hull_meV_per_atom": 85, "magnetic_order": "none"}, "run_times": {"this_property": ["Our DFT code, r²SCAN single point with Bader charges (4 atoms, 2,646 k-points): 21 s on 4 vCPUs (AMD EPYC)."]}}